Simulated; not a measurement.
{"formula": "Nb4Ru5Pt", "space_group": "C2/m", "property": "relaxed structure and formation energy", "method": {"name": "r²SCAN", "program": "dft", "known_error": "On alloys and other crystals with few anions or none in our tests, it missed measured formation enthalpies by 0.05 eV per atom and volumes by 1.5% on average. Its competing phases and elements may have used any of our builds. Put on one zero, their energies agreed within 0.13 meV per atom in nine of ten, but about one magnetic run in fifty ended in another state."}, "notes": ["A learned potential took the relaxation's first steps, and DFT finished it. No distortion of lower symmetry was looked for, except any that an order of spins or orbitals brings, so the crystal may be unstable against one.", "The values with spin–orbit coupling rest on a further run, with no atom moved. All the others leave it out.", "The hull is built from a list of measured and predicted phases of these elements, in the same method. Most of those were relaxed by a learned potential and then loosely by DFT, which in a few left the potential's cell as it was.", "In our tests the cohesive energies of 22 transition metals missed by 0.4 eV per atom on average, and a compound carries its elements' errors in proportion.", "The states at the Fermi level are averaged over about 0.1 eV.", "A label such as Nb1 counts that element's sites, in the structure's order.", "The formation energy is relative to bcc Nb, hcp Ru and fcc Pt.", "Our list of phases has no other structure of this formula, so none was compared."], "values": {"formation_energy_eV_per_atom": -0.352, "energy_above_hull_meV_per_atom": 28, "cohesive_energy_eV_per_atom": 6.64, "band_gap_eV": 0.0, "states_at_fermi_level_per_eV_per_atom": 0.58, "unenhanced_sommerfeld_coefficient_mJ_per_K2_per_mol_of_atoms": 1.36, "density_g_per_cm3": 11.47, "volume_Å3_per_atom": 15.52, "magnetic_order": "none", "formation_energy_with_spin_orbit_eV_per_atom": -0.352, "band_gap_with_spin_orbit_eV": 0.0, "states_at_fermi_level_with_spin_orbit_per_eV_per_atom": 0.58, "dimensions_of_bonding": 3, "is_polar": false, "nearest_neighbours_Å": {"Nb–Ru": 2.61, "Nb–Pt": 2.72}, "neighbours": {"Nb1": "7 Ru at 2.61 to 2.83 Å, 1 Pt at 2.72 Å and 5 Nb (2 at 3.13, 2 at 3.17 and 1 at 3.41 Å)", "Nb2": "8 Ru at 2.64 to 2.98 Å, 2 Pt at 2.85 Å and 4 Nb (2 at 3.13, 1 at 3.33 and 1 at 3.41 Å)", "Ru1": "4 Nb at 2.67 Å, 2 Pt at 2.74 Å and 6 Ru (2 at 2.80 and 4 at 2.96 Å) [cuboctahedron]", "Ru2": "7 Nb at 2.61 to 2.98 Å and 6 Ru at 2.80 to 3.17 Å", "Ru3": "6 Nb at 2.63 to 2.89 Å, 2 Pt at 2.91 Å and 5 Ru (2 at 2.96, 2 at 2.97 and 1 at 3.17 Å)", "Pt": "6 Nb (2 at 2.72 and 4 at 2.85 Å) and 6 Ru (2 at 2.74 and 4 at 2.91 Å) [cuboctahedron]"}, "lowest_mixture_of_other_formulas": [{"formula": "Nb3Ru5", "space_group": "Pbam", "share_of_atoms": 0.4, "formation_energy_eV_per_atom": -0.292, "structure_is_from": "our own calculations"}, {"formula": "NbRu", "space_group": "Immm", "share_of_atoms": 0.3, "formation_energy_eV_per_atom": -0.309, "structure_is_by_analogy": true}, {"formula": "NbRuPt", "space_group": "Cmmm", "share_of_atoms": 0.3, "formation_energy_eV_per_atom": -0.571, "structure_is_from": "our own calculations"}], "energy_above_that_mixture_meV_per_atom": 28}, "structure": {"cell": {"a": 14.399, "b": 4.167, "c": 5.475, "beta": 109.11}, "sites": [["Nb", "4i", 0.1991, 0, 0.6343], ["Nb", "4i", 0.4136, 0, 0.1417], ["Ru", "2a", 0, 0, 0], ["Ru", "4i", 0.2044, 0, 0.1225], ["Ru", "4i", 0.386, 0, 0.6407], ["Pt", "2c", 0, 0, 0.5]], "relaxed_in": "r²SCAN", "before_relaxation": {"source": "a calculated one from the Alexandria database", "space_group": "C2/m", "cell": {"a": 14.487, "b": 4.186, "c": 5.519, "beta": 108.65}, "sites": [["Nb", "4i", 0.1996, 0, 0.6342], ["Nb", "4i", 0.4131, 0, 0.1441], ["Ru", "2a", 0, 0, 0], ["Ru", "4i", 0.2036, 0, 0.1204], ["Ru", "4i", 0.3874, 0, 0.6435], ["Pt", "2c", 0, 0, 0.5]]}}, "notes_on_the_results": {"notes": ["No lower state came from starting with parallel or opposed spins."]}, "run_times": {"relaxation_and_ground_state": ["The learned potential PET-MAD, first guess at the structure, which DFT may not use (10 atoms): 11 s on 4 vCPUs (AMD EPYC).", "r²SCAN single point, 5 runs (10 atoms): from 13 s (200 k-points, light settings) to 22 s (72 k-points, spin-polarised) on 4 vCPUs (Intel Xeon), summing to 86 s.", "r²SCAN single point, 8 runs: from 11 s (10 atoms, 200 k-points, spin-polarised, light settings) to 54 s (20 atoms, 144 k-points, spin-polarised, light settings) on 16 vCPUs, summing to 2.5 min.", "r²SCAN relaxation (10 atoms, 243 k-points, 7 steps): 13 s on 16 vCPUs (Intel Xeon).", "r²SCAN single point with band energies (10 atoms, 315 k-points, bands at 433 k-points): 11 s on 16 vCPUs (AMD EPYC).", "r²SCAN single point with density of states (10 atoms, 144 k-points, 1,152-point k-mesh for the density of states): 14 s on 16 vCPUs (Intel Xeon).", "r²SCAN+SOC single point with density of states (10 atoms, 144 k-points, 1,152-point k-mesh for the density of states): 22 s on 16 vCPUs (AMD EPYC).", "Together these used 63 vCPU-minutes."]}}